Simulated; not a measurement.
{"formula": "Y3RhGe3", "space_group": "C2/m", "property": "relaxed structure and formation energy", "method": {"name": "r²SCAN", "program": "dft", "known_error": "On alloys and other crystals with few anions or none in our tests, it missed measured formation enthalpies by 0.05 eV per atom and volumes by 1.5% on average. Its competing phases and elements may have used any of our builds. Put on one zero, their energies agreed within 0.13 meV per atom in nine of ten, but about one magnetic run in fifty ended in another state."}, "notes": ["A learned potential took the relaxation's first steps, and DFT finished it. No distortion of lower symmetry was looked for, except any that an order of spins or orbitals brings, so the crystal may be unstable against one.", "The hull is built from a list of measured and predicted phases of these elements, in the same method. Most of those were relaxed by a learned potential and then loosely by DFT, which in a few left the potential's cell as it was.", "In our tests the cohesive energies of 22 transition metals missed by 0.4 eV per atom on average, and a compound carries its elements' errors in proportion.", "The states at the Fermi level are averaged over about 0.1 eV.", "A label such as Y1 counts that element's sites, in the structure's order.", "The formation energy is relative to hcp Y (ferromagnetic in r²SCAN, unlike the real metal; the moments lower that metal by about 40 meV per Y atom), fcc Rh and diamond Ge.", "Our list of phases has no other structure of this formula, so none was compared."], "values": {"formation_energy_eV_per_atom": -1.012, "energy_above_hull_meV_per_atom": 2, "cohesive_energy_eV_per_atom": 5.22, "band_gap_eV": 0.0, "states_at_fermi_level_per_eV_per_atom": 0.45, "unenhanced_sommerfeld_coefficient_mJ_per_K2_per_mol_of_atoms": 1.06, "density_g_per_cm3": 6.57, "volume_Å3_per_atom": 21.21, "magnetic_order": "none", "dimensions_of_bonding": 3, "is_polar": false, "nearest_neighbours_Å": {"Rh–Ge": 2.47, "Ge–Ge": 2.7, "Y–Ge": 2.9}, "neighbours": {"Y1": "7 Ge at 2.93 to 3.43 Å, 4 Rh (1 at 3.05, 2 at 3.06 and 1 at 3.24 Å) and 4 Y (1 at 3.57, 1 at 3.59 and 2 at 3.74 Å)", "Y2": "7 Ge at 2.94 to 3.23 Å and 2 Y at 3.51 and 3.54 Å", "Y3": "6 Ge at 2.90 to 3.18 Å, 2 Rh at 3.31 Å and 6 Y at 3.51 to 3.78 Å", "Rh": "4 Ge (2 at 2.47, 1 at 2.53 and 1 at 2.65 Å), 6 Y at 3.05 to 3.31 Å and 2 Rh at 3.17 Å", "Ge1": "3 Rh (2 at 2.47 and 1 at 2.53 Å), 1 Ge at 2.70 Å and 5 Y (1 at 2.90, 2 at 3.07 and 2 at 3.11 Å) [1 more Y at 3.43 Å]", "Ge2": "2 Ge at 2.70 and 2.81 Å and 7 Y at 2.94 to 3.23 Å", "Ge3": "1 Rh at 2.65 Å, 1 Ge at 2.70 Å and 7 Y at 2.93 to 3.18 Å"}, "lowest_mixture_of_other_formulas": [{"formula": "Y2RhGe2", "space_group": "C2/m", "share_of_atoms": 0.714, "formation_energy_eV_per_atom": -1.028, "structure_is_by_analogy": true}, {"formula": "YGe", "space_group": "Cmcm", "share_of_atoms": 0.286, "formation_energy_eV_per_atom": -0.977, "structure_is_from": "the Materials Project"}], "energy_above_that_mixture_meV_per_atom": 2}, "structure": {"cell": {"a": 10.745, "b": 4.258, "c": 13.832, "beta": 110.21}, "sites": [["Y", "4i", 0.0277, 0, 0.3801], ["Y", "4i", 0.0989, 0, 0.9208], ["Y", "4i", 0.2401, 0, 0.2291], ["Rh", "4i", 0.2563, 0, 0.5862], ["Ge", "4i", 0.3673, 0, 0.4516], ["Ge", "4i", 0.3739, 0, 0.9232], ["Ge", "4i", 0.4606, 0, 0.7618]], "relaxed_in": "r²SCAN", "before_relaxation": {"source": "a calculated one from the Alexandria database", "space_group": "C2/m", "cell": {"a": 10.765, "b": 4.286, "c": 13.861, "beta": 110.17}, "sites": [["Y", "4i", 0.0259, 0, 0.3794], ["Y", "4i", 0.1001, 0, 0.9207], ["Y", "4i", 0.2397, 0, 0.229], ["Rh", "4i", 0.2569, 0, 0.5898], ["Ge", "4i", 0.3672, 0, 0.4524], ["Ge", "4i", 0.3763, 0, 0.9246], ["Ge", "4i", 0.4625, 0, 0.7626]]}}, "notes_on_the_results": {"notes": ["The relaxed crystal is itself among the listed phases, one built by analogy.", "No lower state came from starting with parallel or opposed spins."]}, "run_times": {"relaxation_and_ground_state": ["The learned potential PET-MAD, first guess at the structure, which DFT may not use (14 atoms): 13 s on 4 vCPUs (AMD EPYC).", "r²SCAN single point, 3 runs (14 atoms): from 17 s (120 k-points, light settings) to 31 s (36 k-points, spin-polarised) on 4 vCPUs (AMD EPYC), summing to 66 s.", "r²SCAN single point, 9 runs: from 13 s (14 atoms, 120 k-points, spin-polarised, light settings) to 50 s (28 atoms, 64 k-points, spin-polarised, light settings) on 16 vCPUs (AMD EPYC), summing to 4.2 min.", "r²SCAN relaxation (14 atoms, 144 k-points, 7 steps): 26 s on 16 vCPUs (AMD EPYC).", "r²SCAN single point with band energies (14 atoms, 144 k-points, bands at 236 k-points): 30 s on 16 vCPUs (AMD EPYC).", "Together these used 87 vCPU-minutes."]}}